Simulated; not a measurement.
{"formula": "Cs2Mn(AsO4)(CO3)", "space_group": "P2_1/m", "property": "orbital make-up of the electronic states", "method": {"name": "r²SCAN+U (U = 1.7 eV on Mn), with Löwdin's projections of the states", "program": "our DFT code", "known_error": "In our tests on eleven compounds of Cr to Ni, VASP's U, which acts on other orbitals than our DFT code's, gave the d states 1 to 9 points more of the valence edge, in one made the lowest empty state another band's, and moved the d states' centre up by up to 0.4 eV and the anion's p down by up to 0.6 in the five where those were compared, while another choice of orbitals often changes a share by 10 to 60% of itself."}, "notes": ["Our DFT code projects the states on free atoms' orbitals, made orthogonal by Löwdin's method, and our own script averages over energy, so counts and shares are approximate.", "A shell's centre is the mean energy of the middle 80% of its filled states, over all its element's atoms, and its marks are the means around their 10% and 90% points. Its count includes its share of the bonds, so a formally empty shell has one too.", "What a shell has below the lowest energy that is counted, as in the 2s bands of N, O and F, is left out, so its count can be short.", "Energies are from the valence-band top, and states are counted down to −12 eV, or −17 for Cs 5p and As 4s. A shell may have gaps between its marks, so its centre is a mean and needn't be a level. Weight in a distant band can pull a mark far out, and the centre too.", "The U lowers the filled states of the shell that it acts on and raises the empty ones, so these figures depend on its size.", "The shares of the highest filled and the lowest empty state are means over any states that are degenerate with them. Those within 0.3 eV can differ, since a flatter band nearby can outweigh that state.", "The rest of the states lies in shells that aren't named, such as most elements' outer s, or in no orbital, as between the atoms. Most metals' empty p shells aren't projected on, so their neighbours' counts and shares take in part of that weight.", "The empty d shell of Cs isn't projected on, so the other atoms' shares take in part of that weight.", "These states are calculated without spin–orbit coupling, which would split Cs 5p.", "The remaining notes are on the crystal's structure and ground state.", "In our tests on oxides, the gap in r²SCAN with a U missed measured ones by 0.5 eV on average, and was about as often too wide as too narrow.", "r²SCAN+U can choose the wrong magnetic order, or give one to a crystal that really has none."], "caution": "The crystal's structure or ground state is in some doubt; see the notes after the results.", "values": {"filled_shells": {"Cs 5p": {"electrons_per_atom": 6.0, "centre_eV": -6.22, "lower_mark_eV": -7.2, "upper_mark_eV": -5.0}, "Mn 3d": {"electrons_per_atom": 4.9, "centre_eV": -3.16, "lower_mark_eV": -5.6, "upper_mark_eV": -0.9}, "C 2p": {"electrons_per_atom": 1.4, "centre_eV": -6.32, "lower_mark_eV": -7.2, "upper_mark_eV": -4.7}, "As 4s": {"electrons_per_atom": 0.5, "centre_eV": -8.13, "lower_mark_eV": -8.6, "upper_mark_eV": -5.9}, "As 4p": {"electrons_per_atom": 1.2, "centre_eV": -4.14, "lower_mark_eV": -5.8, "upper_mark_eV": -1.7}, "O 2p": {"electrons_per_atom": 4.9, "centre_eV": -2.62, "lower_mark_eV": -7.0, "upper_mark_eV": -0.4}}, "shares_within_0.3_eV_of_the_valence_band_top_percent": {"O 2p": 92, "Mn 3d": 5, "the rest": 2}, "shares_within_0.3_eV_of_the_conduction_band_bottom_percent": {"Mn 3d": 49, "O 2p": 43, "As 4p": 1, "As 4s": 1, "the rest": 6}, "shares_of_the_highest_filled_state_percent": {"O 2p": 92, "Mn 3d": 6, "the rest": 2}, "shares_of_the_lowest_empty_state_percent": {"Mn 3d": 48, "O 2p": 44, "As 4s": 1, "As 4p": 1, "the rest": 6}}, "structure": {"cell": {"a": 5.572, "b": 8.098, "c": 10.15, "beta": 93.2}, "sites": [["Cs", "4f", 0.2642, 0.0307, 0.2851], ["Mn", "2e", 0.2031, 0.25, 0.881], ["C", "2e", 0.2821, 0.25, 0.6521], ["As", "2e", 0.7203, 0.25, 0.0767], ["O", "2e", 0.0657, 0.25, 0.6954], ["O", "2e", 0.3336, 0.25, 0.5358], ["O", "2e", 0.4129, 0.25, 0.0323], ["O", "2e", 0.4437, 0.25, 0.7521], ["O", "2e", 0.884, 0.25, 0.9379], ["O", "4f", 0.228, 0.5746, 0.8392]], "relaxed_in": "r²SCAN+U (U = 1.7 eV on Mn)", "starting_structure": "a calculated one from the Open Quantum Materials Database"}, "ground_state": {"method": "r²SCAN+U", "program": "our DFT code", "energy_above_hull_meV_per_atom": 34, "magnetic_order": "antiferromagnetic"}, "notes_on_the_results": {"notes": ["The highest energy at which Cs 5p holds most of the states is −5.21 eV, with no empty range between that and the next filled states.", "The remaining notes are on the crystal's structure and ground state.", "The electrons with a U may settle in several states, and this is the lowest that a search found in this cell."]}, "run_times": {"this_property": ["Our DFT code, r²SCAN+U single point with density of states (48 atoms, 45 k-points, 250-point k-mesh for the density of states, spin-polarised): 12 min on 16 vCPUs (Intel Xeon)."]}}